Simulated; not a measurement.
{"formula": "CdP2", "space_group": "Pna2_1", "property": "point defect", "of": {"defect": "Si on P's site", "site": ["P", "4a", 0.12, 0.4409, 0.3456]}, "method": {"name": "HSE06 supercell at one k-point, with the atoms held where r²SCAN left them after a search in PBEsol, and corrected for its size", "program": "VASP 6.6.1, with our DFT code for the band gap and the permittivities, and pydefect 0.10.1 for the correction", "known_error": "Only two deep acceptors' levels were checked, which were 0.06 and 0.13 eV deeper than measured."}, "notes": ["Charges from +1 to −1 were calculated, in a supercell of 48 atoms whose images lie 10.9 Å apart. There, at one mean-value k-point, away from Γ, VASP relaxed nine defect structures with PBEsol, and then, with r²SCAN, the best at each charge that the defect held. A relaxation stops, often at its first step in the second functional, once it is predicted to gain under 4 meV more in the first or 8 meV in the second, and that gain is counted. One that runs out of steps may have up to 50 meV left. The size correction (after Kumagai and Oba) uses a static permittivity of 10.4 to 11.0 by axis. Of two sites it is on the one that is lowest at a charge of −1, by 0.09 eV in PBEsol. Its other charges were started only there, and on another site its levels may differ.", "Only the nearest neighbours are listed, so longer bonds may be left out.", "The remaining notes are on the crystal's structure and ground state.", "The gap in r²SCAN is typically 20 to 30% too narrow, by our tests."], "caution": "Some of these results are doubtful; see the notes after them.", "values": {"host_band_gap_eV": 2.11, "stable_charges": [1, 0, -1], "transition_levels": [{"charges": "+1/0", "above_valence_band_eV": 0.19, "below_conduction_band_eV": 1.92}, {"charges": "0/-1", "above_valence_band_eV": 0.66, "below_conduction_band_eV": 1.45}]}, "structure": {"cell": {"a": 9.931, "b": 5.434, "c": 5.202}, "sites": [["Cd", "4a", 0.1522, 0.1009, 0], ["P", "4a", 0.0065, 0.726, 0.1489], ["P", "4a", 0.12, 0.4409, 0.3456]], "relaxed_in": "r²SCAN", "starting_structure": "a measured one from the Crystallography Open Database"}, "ground_state": {"method": "r²SCAN", "program": "our DFT code", "energy_above_hull_meV_per_atom": 0, "magnetic_order": "none"}, "notes_on_the_results": {"notes": ["VASP then ran HSE06 on three of the defect's structures and on the perfect cell, with the atoms held. Those are the states that were stable in r²SCAN or might become so, and the hybrid hasn't tested any other charge. The valence-band top is the perfect cell's highest level, moved by r²SCAN's step from its k-point to the true top, and the gap of 2.1 eV is HSE06's by our DFT code.", "As the Fermi level rises through the gap, the defect's charge goes from +1 to 0, then −1. (+1/0) lies 0.19 eV above the valence-band top and 1.92 eV below the conduction-band bottom. (0/−1) lies 0.66 eV above the valence-band top and 1.45 eV below the conduction-band bottom.", "Counting from the valence-band top, the study from r²SCAN's energies, in the same gap, has (+1/0) at 0.07 eV; (0/−1) at 0.67 eV.", "At a charge of −1, it has 2 P at 2.24 Å and 2 Cd at 2.51 to 2.54 Å, where P had 2 P at 2.17 to 2.21 Å and 2 Cd at 2.55 to 2.60 Å. At a charge of 0, with one unpaired electron and 31% of the atoms' spin on one Si, it has 2 P at 2.23 Å and 2 Cd at 2.61 Å, where P had 2 P at 2.17 to 2.21 Å and 2 Cd at 2.55 to 2.60 Å. At a charge of +1, it has 3 P at 2.19 to 2.60 Å and 1 Cd at 2.61 Å, where P had 2 P at 2.17 to 2.21 Å and 2 Cd at 2.55 to 2.60 Å, and lies 1.0 Å off the site.", "Another form of this crystal is 1 meV per atom lower, so this one may be unstable to a distortion that this supercell can't hold."]}, "run_times": {"this_property": ["Our DFT code, r²SCAN single point (12 atoms, 36 k-points): 11 s on 4 vCPUs (AMD EPYC).", "Our DFT code, HSE06 single point with band energies (12 atoms, 54 k-points, bands at 8 k-points): 2.1 min on 16 vCPUs (AMD EPYC).", "Our DFT code, r²SCAN single point with band energies (12 atoms, 64 k-points, bands at 4 k-points): 14 s on 4 vCPUs (AMD EPYC).", "Our DFT code, r²SCAN DFPT Γ-point phonons, permittivity and Born charges with their ground state (12 atoms, 75 k-points, 75-point k-mesh for the density and further k-points of its own for the field's response): 48 s on 16 vCPUs (AMD EPYC).", "pydefect, finite-size charge corrections, 10 runs: 2 s each on 4 vCPUs (AMD EPYC), summing to 20 s.", "Its runs, timed or not, include those on the perfect crystal, and the semilocal search for the defect's structures."]}}